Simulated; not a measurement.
{"material": "amorphous Y₀.₆Ti₀.₄O₁.₇ on GaN", "family": "amorphous insulators on GaN and silicon carbide", "design": {"channel": "GaN", "host": "Y", "guest": "Ti", "share": 0.4, "nitrogen": 0}, "what": "one periodic stack of amorphous Y₀.₆Ti₀.₄O₁.₇ and GaN(0001), with two interfaces", "formula": "Ga120Ti16Y24H18N120O77", "method": "Quenched from the melt with the learned potential PET-MAD, and partly relaxed in r²SCAN with the channel's inner planes held. The barriers use this stack's line-up, HSE06 edges for the channel, and dielectric-dependent PBE0 edges for the vibrating glass. The channel is two mirrored halves, whose backs are capped with hydrogen and face each other across a gap.", "check_against_measurements": {"summary": "Barriers for holes were compared with 18 photoemission values from three groups, mostly of simple oxides on GaN. A change of insulator within one group's values was 0.63 eV off, against 1.03 eV for predicting no change, but among the metal oxides alone it was hardly better than predicting no change. Barriers for electrons failed the same check (1.6 eV off, no better than no change), and oxynitrides, the interface's own dipole and the other properties are unchecked.", "properties": {"barrier for holes": {"bar": "missed, with an error in a change of 0.63 eV, where 0.5 was allowed and predicting no change gives 1.03", "least_change_taken_as_resolved": "0.65 eV"}}, "failed": {"barrier for electrons": "an error in a change of 1.63 eV, against a bar of 0.50 and 1.60 for predicting no change"}}, "known_limit": "Against 12 measured cases on GaN and SiC, ten of this method's conduction edges were within about 0.8 eV, as often high as low. MgO's was about 3 eV too low, and that of an oxide of Al and Ti 1.5 eV too high. So a change in the barrier for electrons between insulators was no better than predicting none.", "caveats": ["By our own rule, a cell is partly crystallised if its cations' strongest Bragg peak is over half a perfect crystal's. Glassy ones have 0.15 to 0.4 of it, and some lie between.", "The hybrid's gaps of these glasses can miss those of real films by about 2 eV either way. Silica's is 9.9 eV against a measured 8.9 (Afanas'ev and Stesmans, 2000), and MgO's barriers on GaN are 2.3 eV for holes and 0.1 for electrons, against a measured 1.2 and 2.8 (Supardan and colleagues, 2019)."], "quench_ps": 13.8, "partly_crystallised": false, "strongest_bragg_peak_of_the_cations": 0.36, "barriers_ev": {"electrons": 0.837, "holes": 1.478}, "r2scan_gap_at_one_k_point_ev": 2.427, "largest_force_left_ev_angstrom": 0.138, "structure_from_learned_potential": {"lattice_angstrom": [[9.567, 5.524, 0.0], [-9.567, 5.524, 0.0], [0.0, 0.0, 46.271]], "sites_fractional": [["Ga", 0.9975, 0.4994, 0.6092], ["Ga", 0.1635, 0.8328, 0.61], ["Ga", 0.9971, 0.0, 0.6068], ["Ga", 0.1643, 0.3315, 0.6058], ["Ga", 0.3259, 0.664, 0.6106], ["Ga", 0.3257, 0.1633, 0.6072], ["Ga", 0.498, 0.4949, 0.6031], ["Ga", 0.6641, 0.8298, 0.6058], ["Ga", 0.4964, 0.9927, 0.6064], ["Ga", 0.6617, 0.3299, 0.6048], ["Ga", 0.8327, 0.6652, 0.6049], ["Ga", 0.8288, 0.1614, 0.6051], ["N", 0.1628, 0.665, 0.5942], ["N", 0.3303, 0.9962, 0.5937], ["N", 0.1619, 0.1646, 0.5919], ["N", 0.3312, 0.5009, 0.5933], ["N", 0.4936, 0.8253, 0.5933], ["N", 0.4941, 0.3266, 0.5911], ["N", 0.6655, 0.6648, 0.5918], ["N", 0.8307, 0.9967, 0.5918], ["N", 0.6619, 0.1624, 0.5922], ["N", 0.832, 0.4972, 0.5927], ["N", 0.9988, 0.8336, 0.5934], ["N", 0.9962, 0.3323, 0.5936], ["Ga", 0.1665, 0.6668, 0.5517], ["Ga", 0.3325, 0.9991, 0.5512], ["Ga", 0.1663, 0.1663, 0.5502], ["Ga", 0.3325, 0.5011, 0.5507], ["Ga", 0.4983, 0.8315, 0.5509], ["Ga", 0.4988, 0.3316, 0.5496], ["Ga", 0.6671, 0.6671, 0.5497], ["Ga", 0.8336, 0.9996, 0.55], ["Ga", 0.6657, 0.1657, 0.5501], ["Ga", 0.8341, 0.4996, 0.5504], ["Ga", 0.0011, 0.834, 0.5508], ["Ga", 0.9996, 0.3339, 0.5508], ["N", 0.0, 0.5, 0.5364], ["N", 0.1667, 0.8333, 0.5364], ["N", 0.0, 0.0, 0.5364], ["N", 0.1667, 0.3333, 0.5364], ["N", 0.3333, 0.6667, 0.5364], ["N", 0.3333, 0.1667, 0.5364], ["N", 0.5, 0.5, 0.5364], ["N", 0.6667, 0.8333, 0.5364], ["N", 0.5, 0.0, 0.5364], ["N", 0.6667, 0.3333, 0.5364], ["N", 0.8333, 0.6667, 0.5364], ["N", 0.8333, 0.1667, 0.5364], ["Ga", 0.0, 0.5, 0.4941], ["Ga", 0.1667, 0.8333, 0.4941], ["Ga", 0.0, 0.0, 0.4941], ["Ga", 0.1667, 0.3333, 0.4941], ["Ga", 0.3333, 0.6667, 0.4941], ["Ga", 0.3333, 0.1667, 0.4941], ["Ga", 0.5, 0.5, 0.4941], ["Ga", 0.6667, 0.8333, 0.4941], ["Ga", 0.5, 0.0, 0.4941], ["Ga", 0.6667, 0.3333, 0.4941], ["Ga", 0.8333, 0.6667, 0.4941], ["Ga", 0.8333, 0.1667, 0.4941], ["N", 0.1667, 0.6667, 0.4803], ["N", 0.3333, 1.0, 0.4803], ["N", 0.1667, 0.1667, 0.4803], ["N", 0.3333, 0.5, 0.4803], ["N", 0.5, 0.8333, 0.4803], ["N", 0.5, 0.3333, 0.4803], ["N", 0.6667, 0.6667, 0.4803], ["N", 0.8333, 1.0, 0.4803], ["N", 0.6667, 0.1667, 0.4803], ["N", 0.8333, 0.5, 0.4803], ["N", 0.0, 0.8333, 0.4803], ["N", 1.0, 0.3333, 0.4803], ["Ga", 0.1667, 0.6667, 0.438], ["Ga", 0.3333, 1.0, 0.438], ["Ga", 0.1667, 0.1667, 0.438], ["Ga", 0.3333, 0.5, 0.438], ["Ga", 0.5, 0.8333, 0.438], ["Ga", 0.5, 0.3333, 0.438], ["Ga", 0.6667, 0.6667, 0.438], ["Ga", 0.8333, 1.0, 0.438], ["Ga", 0.6667, 0.1667, 0.438], ["Ga", 0.8333, 0.5, 0.438], ["Ga", 0.0, 0.8333, 0.438], ["Ga", 1.0, 0.3333, 0.438], ["N", 0.0, 0.5, 0.4242], ["N", 0.1667, 0.8333, 0.4242], ["N", 0.0, 0.0, 0.4242], ["N", 0.1667, 0.3333, 0.4242], ["N", 0.3333, 0.6667, 0.4242], ["N", 0.3333, 0.1667, 0.4242], ["N", 0.5, 0.5, 0.4242], ["N", 0.6667, 0.8333, 0.4242], ["N", 0.5, 0.0, 0.4242], ["N", 0.6667, 0.3333, 0.4242], ["N", 0.8333, 0.6667, 0.4242], ["N", 0.8333, 0.1667, 0.4242], ["Ga", 0.0, 0.5, 0.3819], ["Ga", 0.1667, 0.8333, 0.3819], ["Ga", 0.0, 0.0, 0.3819], ["Ga", 0.1667, 0.3333, 0.3819], ["Ga", 0.3333, 0.6667, 0.3819], ["Ga", 0.3333, 0.1667, 0.3819], ["Ga", 0.5, 0.5, 0.3819], ["Ga", 0.6667, 0.8333, 0.3819], ["Ga", 0.5, 0.0, 0.3819], ["Ga", 0.6667, 0.3333, 0.3819], ["Ga", 0.8333, 0.6667, 0.3819], ["Ga", 0.8333, 0.1667, 0.3819], ["N", 0.1667, 0.6667, 0.368], ["N", 0.3333, 1.0, 0.368], ["N", 0.1667, 0.1667, 0.368], ["N", 0.3333, 0.5, 0.368], ["N", 0.5, 0.8333, 0.368], ["N", 0.5, 0.3333, 0.368], ["N", 0.6667, 0.6667, 0.368], ["N", 0.8333, 1.0, 0.368], ["N", 0.6667, 0.1667, 0.368], ["N", 0.8333, 0.5, 0.368], ["N", 0.0, 0.8333, 0.368], ["N", 1.0, 0.3333, 0.368], ["H", 0.3333, 1.0, 0.346], ["H", 0.1667, 0.1667, 0.346], ["H", 0.3333, 0.5, 0.346], ["H", 0.5, 0.8333, 0.346], ["H", 0.6667, 0.6667, 0.346], ["H", 0.6667, 0.1667, 0.346], ["H", 0.8333, 0.5, 0.346], ["H", 0.0, 0.8333, 0.346], ["H", 1.0, 0.3333, 0.346], ["Ga", 0.0008, 0.5033, 0.9983], ["Ga", 0.1709, 0.8393, 0.9998], ["Ga", 0.0035, 0.0061, 0.9995], ["Ga", 0.1615, 0.3358, 0.0015], ["Ga", 0.334, 0.6705, 1.0], ["Ga", 0.3351, 0.1739, 0.9986], ["Ga", 0.4954, 0.501, 0.002], ["Ga", 0.6655, 0.8371, 0.9991], ["Ga", 0.503, 0.005, 0.9975], ["Ga", 0.6675, 0.336, 0.9989], ["Ga", 0.8364, 0.6712, 0.0009], ["Ga", 0.8351, 0.1753, 0.0003], ["N", 0.1667, 0.6698, 0.0128], ["N", 0.3368, 0.0073, 0.0125], ["N", 0.168, 0.17, 0.0139], ["N", 0.3299, 0.502, 0.0146], ["N", 0.5006, 0.8372, 0.0138], ["N", 0.5021, 0.3372, 0.0138], ["N", 0.6671, 0.67, 0.013], ["N", 0.834, 0.0034, 0.0123], ["N", 0.6667, 0.172, 0.0138], ["N", 0.8339, 0.5025, 0.013], ["N", 0.0024, 0.8391, 0.0141], ["N", 0.9982, 0.34, 0.0152], ["Ga", 0.1664, 0.6666, 0.0555], ["Ga", 0.3346, 0.0014, 0.0552], ["Ga", 0.1673, 0.1668, 0.056], ["Ga", 0.3325, 0.5003, 0.0565], ["Ga", 0.5002, 0.8343, 0.0557], ["Ga", 0.5004, 0.3331, 0.056], ["Ga", 0.6671, 0.6676, 0.0559], ["Ga", 0.8336, 0.0004, 0.0554], ["Ga", 0.6663, 0.1672, 0.0557], ["Ga", 0.8335, 0.4995, 0.0556], ["Ga", 0.0009, 0.8346, 0.0561], ["Ga", 0.9995, 0.3344, 0.0565], ["N", 0.0, 0.5, 0.07], ["N", 0.1667, 0.8333, 0.07], ["N", 0.0, 0.0, 0.07], ["N", 0.1667, 0.3333, 0.07], ["N", 0.3333, 0.6667, 0.07], ["N", 0.3333, 0.1667, 0.07], ["N", 0.5, 0.5, 0.07], ["N", 0.6667, 0.8333, 0.07], ["N", 0.5, 0.0, 0.07], ["N", 0.6667, 0.3333, 0.07], ["N", 0.8333, 0.6667, 0.07], ["N", 0.8333, 0.1667, 0.07], ["Ga", 0.0, 0.5, 0.1123], ["Ga", 0.1667, 0.8333, 0.1123], ["Ga", 0.0, 0.0, 0.1123], ["Ga", 0.1667, 0.3333, 0.1123], ["Ga", 0.3333, 0.6667, 0.1123], ["Ga", 0.3333, 0.1667, 0.1123], ["Ga", 0.5, 0.5, 0.1123], ["Ga", 0.6667, 0.8333, 0.1123], ["Ga", 0.5, 0.0, 0.1123], ["Ga", 0.6667, 0.3333, 0.1123], ["Ga", 0.8333, 0.6667, 0.1123], ["Ga", 0.8333, 0.1667, 0.1123], ["N", 0.1667, 0.6667, 0.1261], ["N", 0.3333, 1.0, 0.1261], ["N", 0.1667, 0.1667, 0.1261], ["N", 0.3333, 0.5, 0.1261], ["N", 0.5, 0.8333, 0.1261], ["N", 0.5, 0.3333, 0.1261], ["N", 0.6667, 0.6667, 0.1261], ["N", 0.8333, 1.0, 0.1261], ["N", 0.6667, 0.1667, 0.1261], ["N", 0.8333, 0.5, 0.1261], ["N", 0.0, 0.8333, 0.1261], ["N", 1.0, 0.3333, 0.1261], ["Ga", 0.1667, 0.6667, 0.1684], ["Ga", 0.3333, 1.0, 0.1684], ["Ga", 0.1667, 0.1667, 0.1684], ["Ga", 0.3333, 0.5, 0.1684], ["Ga", 0.5, 0.8333, 0.1684], ["Ga", 0.5, 0.3333, 0.1684], ["Ga", 0.6667, 0.6667, 0.1684], ["Ga", 0.8333, 1.0, 0.1684], ["Ga", 0.6667, 0.1667, 0.1684], ["Ga", 0.8333, 0.5, 0.1684], ["Ga", 0.0, 0.8333, 0.1684], ["Ga", 1.0, 0.3333, 0.1684], ["N", 0.0, 0.5, 0.1822], ["N", 0.1667, 0.8333, 0.1822], ["N", 0.0, 0.0, 0.1822], ["N", 0.1667, 0.3333, 0.1822], ["N", 0.3333, 0.6667, 0.1822], ["N", 0.3333, 0.1667, 0.1822], ["N", 0.5, 0.5, 0.1822], ["N", 0.6667, 0.8333, 0.1822], ["N", 0.5, 0.0, 0.1822], ["N", 0.6667, 0.3333, 0.1822], ["N", 0.8333, 0.6667, 0.1822], ["N", 0.8333, 0.1667, 0.1822], ["Ga", 0.0, 0.5, 0.2245], ["Ga", 0.1667, 0.8333, 0.2245], ["Ga", 0.0, 0.0, 0.2245], ["Ga", 0.1667, 0.3333, 0.2245], ["Ga", 0.3333, 0.6667, 0.2245], ["Ga", 0.3333, 0.1667, 0.2245], ["Ga", 0.5, 0.5, 0.2245], ["Ga", 0.6667, 0.8333, 0.2245], ["Ga", 0.5, 0.0, 0.2245], ["Ga", 0.6667, 0.3333, 0.2245], ["Ga", 0.8333, 0.6667, 0.2245], ["Ga", 0.8333, 0.1667, 0.2245], ["N", 0.1667, 0.6667, 0.2384], ["N", 0.3333, 1.0, 0.2384], ["N", 0.1667, 0.1667, 0.2384], ["N", 0.3333, 0.5, 0.2384], ["N", 0.5, 0.8333, 0.2384], ["N", 0.5, 0.3333, 0.2384], ["N", 0.6667, 0.6667, 0.2384], ["N", 0.8333, 1.0, 0.2384], ["N", 0.6667, 0.1667, 0.2384], ["N", 0.8333, 0.5, 0.2384], ["N", 0.0, 0.8333, 0.2384], ["N", 1.0, 0.3333, 0.2384], ["H", 0.3333, 1.0, 0.2604], ["H", 0.1667, 0.1667, 0.2604], ["H", 0.3333, 0.5, 0.2604], ["H", 0.5, 0.8333, 0.2604], ["H", 0.6667, 0.6667, 0.2604], ["H", 0.6667, 0.1667, 0.2604], ["H", 0.8333, 0.5, 0.2604], ["H", 0.0, 0.8333, 0.2604], ["H", 1.0, 0.3333, 0.2604], ["Ti", 0.6723, 0.9888, 0.6657], ["Y", 0.628, 0.7094, 0.731], ["Y", 0.9311, 0.0753, 0.7311], ["O", 0.6773, 0.8462, 0.6454], ["Ti", 0.4942, 0.6642, 0.9433], ["O", 0.8603, 0.8517, 0.7303], ["Y", 0.0245, 0.8248, 0.7486], ["Y", 0.2779, 0.5284, 0.8779], ["Ti", 0.8158, 0.51, 0.7232], ["O", 0.8565, 0.9763, 0.7817], ["O", 0.9921, 0.492, 0.9575], ["O", 0.3977, 0.1168, 0.7135], ["O", 0.8062, 0.1406, 0.6451], ["O", 0.2308, 0.5635, 0.768], ["O", 0.6973, 0.4047, 0.6952], ["O", 0.0736, 0.4907, 0.8507], ["Y", 0.3596, 0.4988, 0.6709], ["O", 0.2352, 0.0623, 0.8305], ["O", 0.5993, 0.046, 0.8907], ["O", 0.3551, 0.6687, 0.9603], ["O", 0.8472, 0.7502, 0.8482], ["O", 0.9958, 0.0124, 0.6471], ["O", 0.3109, 0.1548, 0.6464], ["O", 0.3709, 0.574, 0.7166], ["Y", 0.1398, 0.1649, 0.7978], ["O", 0.5179, 0.2085, 0.8455], ["Y", 0.6685, 0.6394, 0.8812], ["O", 0.6589, 0.1311, 0.6928], ["Y", 0.6034, 0.1533, 0.7381], ["O", 0.779, 0.9069, 0.8833], ["O", 0.3462, 0.3415, 0.8085], ["O", 0.6433, 0.623, 0.6893], ["O", 0.4745, 0.4993, 0.9612], ["Y", 0.4136, 0.0498, 0.8114], ["Y", 0.4765, 0.1458, 0.6682], ["O", 0.1161, 0.2972, 0.7499], ["Ti", 0.5169, 0.3704, 0.9402], ["O", 0.4581, 0.2836, 0.9038], ["Y", 0.8669, 0.3149, 0.6775], ["O", 0.1107, 0.7412, 0.8419], ["O", 0.1464, 0.3993, 0.9125], ["Ti", 0.8493, 0.8551, 0.8135], ["O", 0.5304, 0.8619, 0.7582], ["Ti", 0.2672, 0.1622, 0.7235], ["O", 0.3043, 0.6437, 0.651], ["O", 0.7644, 0.493, 0.8734], ["O", 0.3341, 0.6545, 0.8346], ["Ti", 0.6681, 0.5096, 0.6632], ["O", 0.9889, 0.7697, 0.9073], ["O", 0.0052, 0.5442, 0.7983], ["Ti", 0.1693, 0.6495, 0.8204], ["Ti", 0.9426, 0.0763, 0.8815], ["Ti", 0.6846, 0.9736, 0.7832], ["O", 0.7744, 0.1258, 0.7569], ["Ti", 0.983, 0.3409, 0.9367], ["O", 0.8454, 0.3398, 0.9122], ["Y", 0.1657, 0.2014, 0.9329], ["O", 0.0909, 0.0363, 0.7016], ["O", 0.1495, 0.8203, 0.6492], ["O", 0.0248, 0.004, 0.9584], ["O", 0.1165, 0.3126, 0.9634], ["O", 0.1667, 0.8468, 0.9599], ["Ti", 0.3211, 0.7529, 0.7594], ["O", 0.533, 0.0154, 0.9595], ["Y", 0.8716, 0.8343, 0.6791], ["Y", 0.1281, 0.6734, 0.6786], ["O", 0.5117, 0.4836, 0.6432], ["O", 0.8737, 0.6899, 0.9612], ["Y", 0.6388, 0.2609, 0.8846], ["O", 0.4855, 0.169, 0.7742], ["Y", 0.852, 0.5363, 0.9252], ["O", 0.6512, 0.823, 0.9577], ["O", 0.2842, 0.8155, 0.793], ["O", 0.6576, 0.8152, 0.8166], ["Y", 0.6492, 0.9615, 0.8552], ["O", 0.3698, 0.3231, 0.7461], ["O", 0.6157, 0.0331, 0.8119], ["O", 0.2798, 0.2897, 0.6942], ["O", 0.6572, 0.3597, 0.9579], ["O", 0.3482, 0.2231, 0.9592], ["O", 0.9505, 0.6884, 0.7059], ["O", 0.6517, 0.5438, 0.9216], ["O", 0.6512, 0.3344, 0.6448], ["Y", 0.6874, 0.0256, 0.9334], ["O", 0.177, 0.3295, 0.6458], ["Y", 0.8534, 0.5738, 0.8287], ["O", 0.48, 0.6751, 0.9044], ["Ti", 0.0199, 0.842, 0.9441], ["O", 0.7231, 0.5799, 0.745], ["O", 0.9905, 0.4944, 0.6496], ["Y", 0.0694, 0.8963, 0.8614], ["O", 0.8172, 0.6537, 0.6458], ["O", 0.4579, 0.5026, 0.861], ["O", 0.9895, 0.2068, 0.6906], ["O", 0.8383, 0.1957, 0.9611], ["O", 0.7316, 0.9291, 0.6983], ["Ti", 0.013, 0.3107, 0.8413], ["Y", 0.5652, 0.402, 0.7737], ["O", 0.7528, 0.3682, 0.7541], ["Y", 0.3577, 0.2668, 0.8552], ["O", 0.9362, 0.1425, 0.9158], ["Ti", 0.1144, 0.1722, 0.6706], ["O", 0.9343, 0.7768, 0.7933], ["O", 0.9748, 0.0097, 0.8342], ["O", 0.5095, 0.9843, 0.6471], ["O", 0.9611, 0.4553, 0.7172], ["O", 0.6531, 0.5279, 0.8118], ["O", 0.8553, 0.1607, 0.8582], ["O", 0.1454, 0.0536, 0.7566], ["O", 0.2232, 0.78, 0.7327], ["Ti", 0.3061, 0.4553, 0.7472], ["O", 0.1104, 0.073, 0.8904], ["Y", 0.9785, 0.3875, 0.7643], ["Y", 0.4742, 0.5772, 0.8151], ["O", 0.1548, 0.295, 0.8563], ["O", 0.4812, 0.5684, 0.7671], ["O", 0.014, 0.281, 0.8036]]}, "structure_after_r2scan": {"lattice_angstrom": [[9.567, 5.524, 0.0], [-9.567, 5.524, 0.0], [0.0, 0.0, 46.271]], "sites_fractional": [["Ga", 0.9981, 0.4981, 0.6091], ["Ga", 0.1642, 0.8316, 0.6098], ["Ga", 0.9987, 0.9999, 0.6068], ["Ga", 0.1662, 0.3309, 0.6061], ["Ga", 0.3273, 0.6633, 0.6103], ["Ga", 0.3274, 0.1626, 0.6075], ["Ga", 0.4999, 0.4947, 0.6033], ["Ga", 0.6653, 0.8296, 0.6058], ["Ga", 0.4981, 0.9921, 0.6066], ["Ga", 0.6632, 0.3296, 0.6047], ["Ga", 0.834, 0.6648, 0.6047], ["Ga", 0.8302, 0.1608, 0.6052], ["N", 0.1638, 0.664, 0.5943], ["N", 0.3317, 0.9955, 0.5939], ["N", 0.1638, 0.1643, 0.5922], ["N", 0.3329, 0.5004, 0.5934], ["N", 0.495, 0.8252, 0.5933], ["N", 0.4954, 0.3264, 0.5913], ["N", 0.6668, 0.6645, 0.5919], ["N", 0.832, 0.9964, 0.5919], ["N", 0.6635, 0.162, 0.5924], ["N", 0.8332, 0.497, 0.5926], ["N", 0.9999, 0.8333, 0.5933], ["N", 0.998, 0.3315, 0.5937], ["Ga", 0.1666, 0.6667, 0.5517], ["Ga", 0.3328, 0.9991, 0.5513], ["Ga", 0.1666, 0.1664, 0.5503], ["Ga", 0.3329, 0.5011, 0.5507], ["Ga", 0.4984, 0.8316, 0.5509], ["Ga", 0.4988, 0.3315, 0.5497], ["Ga", 0.6672, 0.6671, 0.5498], ["Ga", 0.8337, 0.9996, 0.5501], ["Ga", 0.6658, 0.1656, 0.5502], ["Ga", 0.8342, 0.4997, 0.5504], ["Ga", 0.0011, 0.8341, 0.5508], ["Ga", 0.9999, 0.3338, 0.5509], ["N", 0.0, 0.5, 0.5364], ["N", 0.1667, 0.8333, 0.5364], ["N", 0.0, 0.0, 0.5364], ["N", 0.1667, 0.3333, 0.5364], ["N", 0.3333, 0.6667, 0.5364], ["N", 0.3333, 0.1667, 0.5364], ["N", 0.5, 0.5, 0.5364], ["N", 0.6667, 0.8333, 0.5364], ["N", 0.5, 0.0, 0.5364], ["N", 0.6667, 0.3333, 0.5364], ["N", 0.8333, 0.6667, 0.5364], ["N", 0.8333, 0.1667, 0.5364], ["Ga", 0.0, 0.5, 0.4941], ["Ga", 0.1667, 0.8333, 0.4941], ["Ga", 0.0, 0.0, 0.4941], ["Ga", 0.1667, 0.3333, 0.4941], ["Ga", 0.3333, 0.6667, 0.4941], ["Ga", 0.3333, 0.1667, 0.4941], ["Ga", 0.5, 0.5, 0.4941], ["Ga", 0.6667, 0.8333, 0.4941], ["Ga", 0.5, 0.0, 0.4941], ["Ga", 0.6667, 0.3333, 0.4941], ["Ga", 0.8333, 0.6667, 0.4941], ["Ga", 0.8333, 0.1667, 0.4941], ["N", 0.1667, 0.6667, 0.4803], ["N", 0.3333, 1.0, 0.4803], ["N", 0.1667, 0.1667, 0.4803], ["N", 0.3333, 0.5, 0.4803], ["N", 0.5, 0.8333, 0.4803], ["N", 0.5, 0.3333, 0.4803], ["N", 0.6667, 0.6667, 0.4803], ["N", 0.8333, 1.0, 0.4803], ["N", 0.6667, 0.1667, 0.4803], ["N", 0.8333, 0.5, 0.4803], ["N", 0.0, 0.8333, 0.4803], ["N", 1.0, 0.3333, 0.4803], ["Ga", 0.1667, 0.6667, 0.438], ["Ga", 0.3333, 1.0, 0.438], ["Ga", 0.1667, 0.1667, 0.438], ["Ga", 0.3333, 0.5, 0.438], ["Ga", 0.5, 0.8333, 0.438], ["Ga", 0.5, 0.3333, 0.438], ["Ga", 0.6667, 0.6667, 0.438], ["Ga", 0.8333, 1.0, 0.438], ["Ga", 0.6667, 0.1667, 0.438], ["Ga", 0.8333, 0.5, 0.438], ["Ga", 0.0, 0.8333, 0.438], ["Ga", 1.0, 0.3333, 0.438], ["N", 0.0, 0.5, 0.4242], ["N", 0.1667, 0.8333, 0.4242], ["N", 0.0, 0.0, 0.4242], ["N", 0.1667, 0.3333, 0.4242], ["N", 0.3333, 0.6667, 0.4242], ["N", 0.3333, 0.1667, 0.4242], ["N", 0.5, 0.5, 0.4242], ["N", 0.6667, 0.8333, 0.4242], ["N", 0.5, 0.0, 0.4242], ["N", 0.6667, 0.3333, 0.4242], ["N", 0.8333, 0.6667, 0.4242], ["N", 0.8333, 0.1667, 0.4242], ["Ga", 0.0, 0.5, 0.3819], ["Ga", 0.1667, 0.8333, 0.3819], ["Ga", 0.0, 0.0, 0.3819], ["Ga", 0.1667, 0.3333, 0.3819], ["Ga", 0.3333, 0.6667, 0.3819], ["Ga", 0.3333, 0.1667, 0.3819], ["Ga", 0.5, 0.5, 0.3819], ["Ga", 0.6667, 0.8333, 0.3819], ["Ga", 0.5, 0.0, 0.3819], ["Ga", 0.6667, 0.3333, 0.3819], ["Ga", 0.8333, 0.6667, 0.3819], ["Ga", 0.8333, 0.1667, 0.3819], ["N", 0.1667, 0.6667, 0.368], ["N", 0.3333, 1.0, 0.368], ["N", 0.1667, 0.1667, 0.368], ["N", 0.3333, 0.5, 0.368], ["N", 0.5, 0.8333, 0.368], ["N", 0.5, 0.3333, 0.368], ["N", 0.6667, 0.6667, 0.368], ["N", 0.8333, 1.0, 0.368], ["N", 0.6667, 0.1667, 0.368], ["N", 0.8333, 0.5, 0.368], ["N", 0.0, 0.8333, 0.368], ["N", 1.0, 0.3333, 0.368], ["H", 0.3333, 1.0, 0.346], ["H", 0.1667, 0.1667, 0.346], ["H", 0.3333, 0.5, 0.346], ["H", 0.5, 0.8333, 0.346], ["H", 0.6667, 0.6667, 0.346], ["H", 0.6667, 0.1667, 0.346], ["H", 0.8333, 0.5, 0.346], ["H", 0.0, 0.8333, 0.346], ["H", 1.0, 0.3333, 0.346], ["Ga", 0.0028, 0.5025, 0.9982], ["Ga", 0.1729, 0.8388, 0.9999], ["Ga", 0.0054, 0.0049, 0.9995], ["Ga", 0.1629, 0.3347, 0.0016], ["Ga", 0.3359, 0.6701, 0.9999], ["Ga", 0.3376, 0.1743, 0.9986], ["Ga", 0.4975, 0.5006, 0.0017], ["Ga", 0.667, 0.8363, 0.9993], ["Ga", 0.5048, 0.0046, 0.9976], ["Ga", 0.6696, 0.3361, 0.9992], ["Ga", 0.8386, 0.6707, 0.0007], ["Ga", 0.8368, 0.1749, 0.0005], ["N", 0.1685, 0.6693, 0.0128], ["N", 0.3385, 0.0073, 0.0125], ["N", 0.17, 0.1695, 0.0139], ["N", 0.332, 0.5015, 0.0143], ["N", 0.5022, 0.8365, 0.0138], ["N", 0.5041, 0.3375, 0.0138], ["N", 0.669, 0.6694, 0.0129], ["N", 0.836, 0.0031, 0.0123], ["N", 0.6685, 0.1718, 0.0139], ["N", 0.8364, 0.5026, 0.0129], ["N", 0.0043, 0.8383, 0.0141], ["N", 0.0001, 0.3396, 0.0152], ["Ga", 0.1665, 0.6665, 0.0555], ["Ga", 0.3348, 0.0015, 0.0552], ["Ga", 0.1674, 0.1668, 0.0559], ["Ga", 0.3327, 0.5003, 0.0563], ["Ga", 0.5003, 0.8342, 0.0557], ["Ga", 0.5006, 0.3332, 0.056], ["Ga", 0.6673, 0.6675, 0.0558], ["Ga", 0.8338, 0.0004, 0.0554], ["Ga", 0.6664, 0.1672, 0.0557], ["Ga", 0.8339, 0.4996, 0.0555], ["Ga", 0.001, 0.8344, 0.0561], ["Ga", 0.9997, 0.3345, 0.0565], ["N", 0.0, 0.5, 0.07], ["N", 0.1667, 0.8333, 0.07], ["N", 0.0, 0.0, 0.07], ["N", 0.1667, 0.3333, 0.07], ["N", 0.3333, 0.6667, 0.07], ["N", 0.3333, 0.1667, 0.07], ["N", 0.5, 0.5, 0.07], ["N", 0.6667, 0.8333, 0.07], ["N", 0.5, 0.0, 0.07], ["N", 0.6667, 0.3333, 0.07], ["N", 0.8333, 0.6667, 0.07], ["N", 0.8333, 0.1667, 0.07], ["Ga", 0.0, 0.5, 0.1123], ["Ga", 0.1667, 0.8333, 0.1123], ["Ga", 0.0, 0.0, 0.1123], ["Ga", 0.1667, 0.3333, 0.1123], ["Ga", 0.3333, 0.6667, 0.1123], ["Ga", 0.3333, 0.1667, 0.1123], ["Ga", 0.5, 0.5, 0.1123], ["Ga", 0.6667, 0.8333, 0.1123], ["Ga", 0.5, 0.0, 0.1123], ["Ga", 0.6667, 0.3333, 0.1123], ["Ga", 0.8333, 0.6667, 0.1123], ["Ga", 0.8333, 0.1667, 0.1123], ["N", 0.1667, 0.6667, 0.1261], ["N", 0.3333, 1.0, 0.1261], ["N", 0.1667, 0.1667, 0.1261], ["N", 0.3333, 0.5, 0.1261], ["N", 0.5, 0.8333, 0.1261], ["N", 0.5, 0.3333, 0.1261], ["N", 0.6667, 0.6667, 0.1261], ["N", 0.8333, 1.0, 0.1261], ["N", 0.6667, 0.1667, 0.1261], ["N", 0.8333, 0.5, 0.1261], ["N", 0.0, 0.8333, 0.1261], ["N", 1.0, 0.3333, 0.1261], ["Ga", 0.1667, 0.6667, 0.1684], ["Ga", 0.3333, 1.0, 0.1684], ["Ga", 0.1667, 0.1667, 0.1684], ["Ga", 0.3333, 0.5, 0.1684], ["Ga", 0.5, 0.8333, 0.1684], ["Ga", 0.5, 0.3333, 0.1684], ["Ga", 0.6667, 0.6667, 0.1684], ["Ga", 0.8333, 1.0, 0.1684], ["Ga", 0.6667, 0.1667, 0.1684], ["Ga", 0.8333, 0.5, 0.1684], ["Ga", 0.0, 0.8333, 0.1684], ["Ga", 1.0, 0.3333, 0.1684], ["N", 0.0, 0.5, 0.1822], ["N", 0.1667, 0.8333, 0.1822], ["N", 0.0, 0.0, 0.1822], ["N", 0.1667, 0.3333, 0.1822], ["N", 0.3333, 0.6667, 0.1822], ["N", 0.3333, 0.1667, 0.1822], ["N", 0.5, 0.5, 0.1822], ["N", 0.6667, 0.8333, 0.1822], ["N", 0.5, 0.0, 0.1822], ["N", 0.6667, 0.3333, 0.1822], ["N", 0.8333, 0.6667, 0.1822], ["N", 0.8333, 0.1667, 0.1822], ["Ga", 0.0, 0.5, 0.2245], ["Ga", 0.1667, 0.8333, 0.2245], ["Ga", 0.0, 0.0, 0.2245], ["Ga", 0.1667, 0.3333, 0.2245], ["Ga", 0.3333, 0.6667, 0.2245], ["Ga", 0.3333, 0.1667, 0.2245], ["Ga", 0.5, 0.5, 0.2245], ["Ga", 0.6667, 0.8333, 0.2245], ["Ga", 0.5, 0.0, 0.2245], ["Ga", 0.6667, 0.3333, 0.2245], ["Ga", 0.8333, 0.6667, 0.2245], ["Ga", 0.8333, 0.1667, 0.2245], ["N", 0.1667, 0.6667, 0.2384], ["N", 0.3333, 1.0, 0.2384], ["N", 0.1667, 0.1667, 0.2384], ["N", 0.3333, 0.5, 0.2384], ["N", 0.5, 0.8333, 0.2384], ["N", 0.5, 0.3333, 0.2384], ["N", 0.6667, 0.6667, 0.2384], ["N", 0.8333, 1.0, 0.2384], ["N", 0.6667, 0.1667, 0.2384], ["N", 0.8333, 0.5, 0.2384], ["N", 0.0, 0.8333, 0.2384], ["N", 1.0, 0.3333, 0.2384], ["H", 0.3333, 1.0, 0.2604], ["H", 0.1667, 0.1667, 0.2604], ["H", 0.3333, 0.5, 0.2604], ["H", 0.5, 0.8333, 0.2604], ["H", 0.6667, 0.6667, 0.2604], ["H", 0.6667, 0.1667, 0.2604], ["H", 0.8333, 0.5, 0.2604], ["H", 0.0, 0.8333, 0.2604], ["H", 1.0, 0.3333, 0.2604], ["Ti", 0.6766, 0.9872, 0.666], ["Y", 0.6407, 0.7107, 0.7316], ["Y", 0.9392, 0.0721, 0.7309], ["O", 0.6777, 0.8442, 0.6454], ["Ti", 0.4975, 0.6633, 0.9433], ["O", 0.8731, 0.8495, 0.7284], ["Y", 0.0328, 0.8206, 0.7484], ["Y", 0.2868, 0.524, 0.878], ["Ti", 0.8229, 0.5079, 0.7232], ["O", 0.8388, 0.946, 0.7792], ["O", 0.9964, 0.4892, 0.9575], ["O", 0.4061, 0.1193, 0.7137], ["O", 0.8097, 0.1391, 0.6452], ["O", 0.2396, 0.5612, 0.7679], ["O", 0.704, 0.4034, 0.6951], ["O", 0.0825, 0.4803, 0.8505], ["Y", 0.3653, 0.5007, 0.671], ["O", 0.2467, 0.06, 0.8311], ["O", 0.6079, 0.041, 0.8911], ["O", 0.3573, 0.6656, 0.9603], ["O", 0.8595, 0.7448, 0.8482], ["O", 0.0009, 0.0124, 0.647], ["O", 0.3161, 0.1554, 0.6467], ["O", 0.3818, 0.5751, 0.7165], ["Y", 0.1586, 0.1614, 0.7983], ["O", 0.5297, 0.2036, 0.8456], ["Y", 0.6783, 0.6376, 0.8805], ["O", 0.6638, 0.1295, 0.693], ["Y", 0.6091, 0.1517, 0.7382], ["O", 0.7869, 0.899, 0.8841], ["O", 0.3642, 0.3379, 0.8087], ["O", 0.653, 0.6228, 0.6899], ["O", 0.4824, 0.5005, 0.9608], ["Y", 0.4238, 0.0445, 0.8121], ["Y", 0.4832, 0.1477, 0.6684], ["O", 0.1246, 0.2981, 0.7483], ["Ti", 0.5238, 0.3693, 0.9398], ["O", 0.4675, 0.2788, 0.9036], ["Y", 0.872, 0.3118, 0.6778], ["O", 0.1192, 0.7349, 0.8429], ["O", 0.1509, 0.3908, 0.912], ["Ti", 0.8534, 0.8438, 0.8132], ["O", 0.5353, 0.8642, 0.7577], ["Ti", 0.2736, 0.1629, 0.7233], ["O", 0.3066, 0.6427, 0.6508], ["O", 0.7712, 0.4881, 0.8736], ["O", 0.3409, 0.6483, 0.8351], ["Ti", 0.6731, 0.5091, 0.6633], ["O", 0.9941, 0.7641, 0.9073], ["O", 0.0123, 0.5351, 0.7991], ["Ti", 0.1765, 0.6427, 0.821], ["Ti", 0.9461, 0.0702, 0.8834], ["Ti", 0.6896, 0.9743, 0.7822], ["O", 0.7846, 0.1277, 0.7574], ["Ti", 0.9877, 0.3369, 0.9369], ["O", 0.8519, 0.3368, 0.9121], ["Y", 0.1708, 0.1989, 0.9332], ["O", 0.1006, 0.0377, 0.701], ["O", 0.1476, 0.8168, 0.649], ["O", 0.0307, 0.0016, 0.9587], ["O", 0.1186, 0.3089, 0.9635], ["O", 0.1701, 0.8425, 0.96], ["Ti", 0.3272, 0.7507, 0.7597], ["O", 0.534, 0.0129, 0.9596], ["Y", 0.8818, 0.8326, 0.679], ["Y", 0.1312, 0.6697, 0.6777], ["O", 0.5169, 0.4858, 0.6434], ["O", 0.878, 0.6886, 0.9611], ["Y", 0.6481, 0.2558, 0.8849], ["O", 0.4931, 0.1641, 0.775], ["Y", 0.8579, 0.5338, 0.9251], ["O", 0.654, 0.8213, 0.958], ["O", 0.2914, 0.8094, 0.7938], ["O", 0.663, 0.8011, 0.821], ["Y", 0.6554, 0.9516, 0.8557], ["O", 0.3755, 0.3199, 0.747], ["O", 0.6224, 0.0248, 0.8131], ["O", 0.2876, 0.2918, 0.6944], ["O", 0.6624, 0.3591, 0.9582], ["O", 0.3535, 0.2236, 0.9591], ["O", 0.9582, 0.6843, 0.7055], ["O", 0.658, 0.539, 0.921], ["O", 0.6543, 0.3342, 0.6447], ["Y", 0.6896, 0.0224, 0.934], ["O", 0.1827, 0.3304, 0.646], ["Y", 0.8616, 0.5662, 0.8292], ["O", 0.4862, 0.6741, 0.9042], ["Ti", 0.0248, 0.8396, 0.9439], ["O", 0.7334, 0.5795, 0.7453], ["O", 0.9912, 0.4909, 0.6495], ["Y", 0.0776, 0.8934, 0.8611], ["O", 0.821, 0.6526, 0.6456], ["O", 0.4672, 0.4998, 0.8613], ["O", 0.9953, 0.2041, 0.6906], ["O", 0.8405, 0.1943, 0.9614], ["O", 0.7395, 0.9293, 0.6985], ["Ti", 0.0249, 0.3012, 0.8408], ["Y", 0.5727, 0.3991, 0.774], ["O", 0.7581, 0.3646, 0.754], ["Y", 0.374, 0.2671, 0.8551], ["O", 0.9374, 0.1358, 0.9173], ["Ti", 0.1214, 0.1714, 0.6705], ["O", 0.944, 0.7716, 0.7929], ["O", 0.983, 0.0019, 0.8316], ["O", 0.5143, 0.9861, 0.6472], ["O", 0.9668, 0.451, 0.7175], ["O", 0.6641, 0.5263, 0.8119], ["O", 0.8658, 0.1532, 0.8584], ["O", 0.148, 0.051, 0.7563], ["O", 0.2262, 0.7789, 0.734], ["Ti", 0.3146, 0.4548, 0.7467], ["O", 0.1115, 0.0652, 0.8914], ["Y", 0.9861, 0.3827, 0.7642], ["Y", 0.4838, 0.5752, 0.8154], ["O", 0.168, 0.2884, 0.8555], ["O", 0.4905, 0.5673, 0.7672], ["O", 0.0252, 0.2697, 0.8029]]}, "definitions": "The barrier for holes is the channel's valence edge less the insulator's, and that for electrons is the insulator's conduction edge less the channel's. By our own rule, the glass's valence edge passes over one filled level for every 20 anions, which in oxides usually puts it 0.2 to 0.7 eV under the highest, and with nitrogen can put it further. Its conduction edge passes over up to as many empty levels that are spread over fewer than ten atoms.", "run_times": ["r²SCAN and HSE06 on the channel's crystal (4 atoms): 11 s on 16 vCPUs (Intel Xeon).", "melt, quench and vibrations of the glass with PET-MAD, 6 runs (100 atoms): 2,021 to 2,573 s each on 4 vCPUs (AMD EPYC).", "r²SCAN relaxation of the glass in the DFT code, 6 runs (100 atoms): 117 to 569 s each on 16 vCPUs (AMD EPYC, Intel Xeon).", "levels of the glass in the DFT code, once with HSE06 and twice with dielectric-dependent PBE0, 6 runs (100 atoms): 233 to 410 s each on 16 vCPUs (AMD EPYC, Intel Xeon).", "melt and quench of the insulator on the channel with PET-MAD, 10 runs (285 atoms): 504 to 1,901 s each on 16 vCPUs (AMD EPYC, Intel Xeon).", "r²SCAN relaxation of the stack in the DFT code, 10 runs (375 atoms): 374 to 1,716 s each on 16 vCPUs (Intel Xeon)."]}